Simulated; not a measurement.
{"material": "rock-salt ZnO, stress-free", "wanted": "its permittivity, soft modes and gap, as a capacitor's dielectric", "series": ["rock-salt MO, stress-free: M changes"], "method": "Plane-wave PAW DFT in VASP 6.6.1 (a patched build, r10), at 0 K and without spin, in a neutral periodic cell, Zn₈O₈. It has a cutoff of 600 eV, mostly the GW potentials, a correction for Pulay stress, and 32 k-points, moved a quarter of a step off Γ. The learned potential PET-MAD searched for distortions from 34 shaken starts, and PBEsol relaxed its lowest minimum. Each functional relaxed the atoms and the lattice itself, and went on downhill wherever a vibration at Γ was unstable, alone or with a strain, whose stiffness was taken from the learned potential. So only distortions with this cell's period were tried. Force constants are by central differences: along all 45 directions in PBEsol, and along the soft and polar ones (3 in r²SCAN+rVV10 and 3 in the LDA) in the others, with PBEsol's between the rest. Optical permittivities and Born charges are by perturbation theory, which VASP doesn't have for meta-GGAs. So each permittivity that is labelled r²SCAN+rVV10 has that functional's structure and forces, but PBEsol's optical part and Born charges on that structure. For fields of 1 MV/cm, the atoms are relaxed at fixed strain under the field's forces on their zero-field Born charges, with the symmetry that the field leaves. Gaps are on a finer mesh through Γ. A hybrid's is for the r²SCAN+rVV10 structure, as PBEsol's gap there plus the hybrid's change from it on a coarse mesh. The dielectric-dependent hybrid is PBE0 with its share of exact exchange set to 1 over PBEsol's mean optical permittivity there. In r²SCAN+rVV10 the force on an atom of Zn has a numerical ripple as it crosses the real-space grid. That was measured by sliding the whole crystal rigidly, at one k-point, and taken off the force constants, though some of it remains in the structure and in the values in a field. G₀W₀'s gap is likewise PBEsol's plus its change, from PBEsol's orbitals in the primitive cell, with full-frequency screening and the basis extrapolated from cutoffs of 250 and 400 eV. ", "definitions": "Permittivities are relative and at fixed strain, for one domain with classical ions at 0 K, and have no part from moving walls, hopping defects or carriers. a, b and c are the conventional axes of the ideal rock-salt structure, as this cell deforms them. Where it shears them, values along a, b and c are along the three perpendicular directions that lie nearest to them. A mean is a third of the trace. A numerical range is for every force constant being 0.1 eV/Å² stiffer or softer, and a permittivity is given as over a value where a direction that carries a dipole is too flat to resolve. The permittivity between two fields is the change in electric displacement over the change in field, each applied to the relaxed cell. An axis's soft mode is the lowest transverse vibration that gives at least a tenth of the ions' permittivity along it, or else the one that gives most. Where several give about a tenth, a slight change in the forces can change which that is. A negative frequency is an imaginary one. A polar distortion is one that allows a polarisation which the ions on their ideal sites wouldn't, and may be only a dopant's off-centring. Shifts are from the nearest ideal sites, less the anions' mean shift. Their polarisation has no part from the electrons, and includes that of the atoms that move around a dopant or vacancy, which isn't ferroelectricity. Space groups hold within 0.012 Å, and coordinations are Hoppe's effective ones. A cell's framework is the bonds of the cations on Zn's sites, up to 1.3 times each one's mean length. The cell counts as its phase while it keeps most of the ideal framework's bonds, gains few others, and keeps roughly its shape, so it may be tilted, distorted, or rebuilt around a dopant.", "known_errors": ["Against measurements, where the first method is judged by marks that were set beforehand. In these checks alone, a cell with any polar distortion counts as having a 1/ε of 0, since none of the measured crystals is ferroelectric.", "1/ε of rock-salt oxides at room temperature, in r²SCAN+rVV10, PBEsol and the LDA: 4 values are off by a mean 20%, 32% and 29%, or with signs −18%, −32% and −27% (mark 20%). That passes.", "1/ε between undoped oxides or their axes, in r²SCAN+rVV10, PBEsol and the LDA: 20 changes are off by 23%, 24% and 26% of their mean size (mark 50%); the sign is right in 20, 20 and 20 of 20 (mark 80%). That passes. Scored again afterwards, with each polar cell's own permittivity: 20 changes are off by 24%, 26% and 26% of their mean size; the sign is right in 20, 19 and 20 of 20.", "The permittivity in a field has no check against measurements for such oxides.", "Undoped oxides' soft modes at room temperature, in r²SCAN+rVV10, PBEsol and the LDA: 11 values are off by a mean 17%, 27% and 15%, or with signs −14%, −27% and −9% (mark 15%). That misses.", "Undoped oxides' lattice constants at room temperature, in r²SCAN+rVV10, PBEsol and the LDA: 12 values are off by a mean 0.2%, 0.3% and 1.2%, or with signs −0.2%, −0.3% and −1.2% (mark 0.5%). That passes.", "Undoped oxides' optical permittivity, which for the first method is PBEsol's on its structure, in r²SCAN+rVV10, PBEsol and the LDA: 7 values are off by a mean 15%, 16% and 15%, or with signs 15%, 16% and 15% (mark 10%). That misses.", "Undoped oxides' gaps, mostly optical ones, in HSE06, the dielectric-dependent hybrid, r²SCAN+rVV10, PBEsol and the LDA: 18 values are off by a mean 8%, 6%, 29%, 42% and 40%, or with signs −2.6%, 3.0%, −29%, −42% and −40% (mark 10%); 11 changes are off by 38%, 20%, 38%, 48% and 43% of their mean size (mark 50%); the sign is right in 10, 11, 10, 9 and 10 of 11 (mark 80%). That passes.", "A finer k-mesh moved a soft mode's force constant by up to 0.1 eV/Å² in rutile, anatase and SrTiO₃, which is about 3% of a permittivity of 100, and 30% of one of 1,000. Equivalent axes can differ by as much. Four cases were repeated whole on finer meshes, which moved their gaps by under 1%.", "In the first 63 repeats in Quantum ESPRESSO, with other potentials, PBEsol's 1/ε differed by a median 3%. Soft crystals differed more: KTaO₃'s permittivity was about 330 here and 2,500 there, and BaO's 109 and 75.", "The learned potential slightly favours polar forms. Of the first 135 cells that were searched again from another seed, two ended lower, by 1 and 4 meV per formula unit. "], "doubts": ["Some of these results are doubtful; see the notes after them."], "static_permittivity_along_a_b_c": {"r²SCAN+rVV10": [22.1, 22.1, 22.1], "PBEsol": [26.1, 26.1, 26.1], "LDA": [24.1, 24.1, 24.1]}, "mean_static_permittivity": {"r²SCAN+rVV10": 22.1, "PBEsol": 26.1, "LDA": 24.1}, "optical_permittivity_along_a_b_c": {"PBEsol on the r²SCAN+rVV10 structure": [5.37, 5.37, 5.37], "PBEsol": [5.39, 5.39, 5.39], "LDA": [5.2, 5.2, 5.2]}, "along c (the most polarisable axis in PBEsol)": {"static_permittivity's_numerical_range": {"r²SCAN+rVV10": [21.9, 22.4], "PBEsol": [25.7, 26.5], "LDA": [23.7, 24.4]}, "permittivity_between_fields_of_±1_MV_per_cm": {"r²SCAN+rVV10": 22.0, "PBEsol": 26.1, "LDA": 24.1}, "polarisation_gained_in_each_field_uC_per_cm2": {"r²SCAN+rVV10": [1.86, 1.86], "PBEsol": [2.22, 2.22], "LDA": [2.04, 2.04]}, "energy_stored_in_each_field_J_per_cm3": {"r²SCAN+rVV10": [0.92, 0.92], "PBEsol": [1.11, 1.11], "LDA": [1.02, 1.02]}}, "soft_mode_along_a_b_c_per_cm": {"r²SCAN+rVV10": [260, 260, 260], "PBEsol": [234, 234, 234], "LDA": [248, 248, 248]}, "its_share_of_the_ions'_permittivity": {"r²SCAN+rVV10": [1.0, 1.0, 1.0], "PBEsol": [1.0, 1.0, 1.0], "LDA": [1.0, 1.0, 1.0]}, "the_cell's_lowest_and_highest_optical_vibration_per_cm": {"PBEsol": [131, 503]}, "gap_eV": {"r²SCAN+rVV10": 1.56, "PBEsol": 0.86, "LDA": 1.11, "HSE06": 2.78, "dielectric-dependent hybrid": 2.85, "G₀W₀": 2.67}, "dielectric-dependent_hybrid's_share_of_exact_exchange": 0.186, "space_group": {"r²SCAN+rVV10": "Fm-3m", "PBEsol": "Fm-3m", "LDA": "Fm-3m"}, "a_b_c_A": {"r²SCAN+rVV10": [4.259, 4.259, 4.259], "PBEsol": [4.267, 4.267, 4.267], "LDA": [4.217, 4.217, 4.217]}, "angles_deg": {"r²SCAN+rVV10": [90.0, 90.0, 90.0], "PBEsol": [90.0, 90.0, 90.0], "LDA": [90.0, 90.0, 90.0]}, "volume_per_formula_unit_A3": {"r²SCAN+rVV10": 19.31, "PBEsol": 19.42, "LDA": 18.74}, "mean_polar_shift_of_Zn_along_a_b_c_A": {"r²SCAN+rVV10": [0.0, 0.0, 0.0], "PBEsol": [0.0, 0.0, 0.0], "LDA": [0.0, 0.0, 0.0]}, "what_explains_them_in_r²SCAN+rVV10": {"by_element": {"Zn": {"mean_bond_A": 2.129, "shortest_bond_A": 2.129, "coordination": 6.0, "largest_shift_A": 0.0, "mean_PBEsol_born_charge_along_a_b_c_e": [2.39, 2.39, 2.39]}, "O": {"largest_shift_A": 0.0, "mean_PBEsol_born_charge_along_a_b_c_e": [-2.39, -2.39, -2.39]}}, "framework's_bonds": {"ideal": 48, "lost": 0, "new": 0}, "valence_edge": {"over_the_mean_potential_at_the_oxygen_cores_eV": 122.93, "elements'_shares": {"O": 0.68, "Zn": 0.32}}, "conduction_edge": {"over_the_mean_potential_at_the_oxygen_cores_eV": 124.49, "elements'_shares": {"Zn": 0.63, "O": 0.37}}}, "r²SCAN+rVV10_structure": {"cell_A": [[4.259, 4.259, 0.0], [4.259, 0.0, 4.259], [4.259, 0.0, -4.259]], "fractional_positions": {"Zn": "0.0000 0.0000 0.5000; 0.0000 0.0000 0.0000; 0.0000 0.5000 0.0000; 0.5000 0.0000 0.0000; 0.5000 0.0000 0.5000; 0.0000 0.5000 0.5000; 0.5000 0.5000 0.0000; 0.5000 0.5000 0.5000", "O": "0.0000 0.2500 0.2500; 0.5000 0.2500 0.7500; 0.0000 0.2500 0.7500; 0.5000 0.7500 0.2500; 0.0000 0.7500 0.7500; 0.5000 0.2500 0.2500; 0.0000 0.7500 0.2500; 0.5000 0.7500 0.7500"}}, "notes_on_the_results": {"doubts": ["In PBEsol the gap is under 1 eV, where a functional's error in it weighs heavily on the permittivity."]}, "run_times": ["a search with the learned potential PET-MAD, 2 runs (8 to 16 atoms): 29 to 43 s each on 16 vCPUs (AMD EPYC, Intel Xeon).", "PBEsol relaxation in VASP, 5 runs (8 to 16 atoms): 9 to 1,219 s each on 16 vCPUs (AMD EPYC, Intel Xeon).", "PBEsol forces on displaced atoms in VASP (16 atoms): 199 s on 16 vCPUs (AMD EPYC).", "r²SCAN+rVV10 relaxation in VASP, 2 runs (8 to 16 atoms): 81 to 696 s each on 16 vCPUs (Intel Xeon).", "PBEsol permittivity and Born charges by perturbation theory in VASP, 2 runs (16 atoms): 436 to 893 s each on 16 vCPUs (AMD EPYC, Intel Xeon).", "r²SCAN+rVV10 forces on displaced atoms in VASP (16 atoms): 671 s on 16 vCPUs (AMD EPYC).", "r²SCAN+rVV10 forces on a crystal that slides across the grid in VASP (16 atoms): 87 s on 16 vCPUs (Intel Xeon).", "r²SCAN+rVV10 relaxation under constant forces in VASP (16 atoms): 905 s on 16 vCPUs (AMD EPYC).", "r²SCAN+rVV10 levels on a fine mesh in VASP (16 atoms): 189 s on 16 vCPUs (AMD EPYC).", "PBEsol relaxation under constant forces in VASP (16 atoms): 150 s on 16 vCPUs (AMD EPYC).", "PBEsol levels on a fine mesh in VASP, 3 runs (8 to 16 atoms): 70 to 96 s each on 16 vCPUs (AMD EPYC).", "LDA relaxation in VASP, 2 runs (8 to 16 atoms): 22 to 257 s each on 16 vCPUs (AMD EPYC).", "LDA forces on displaced atoms in VASP (16 atoms): 112 s on 16 vCPUs (AMD EPYC).", "LDA permittivity and Born charges by perturbation theory in VASP (16 atoms): 247 s on 16 vCPUs (AMD EPYC).", "LDA relaxation under constant forces in VASP (16 atoms): 188 s on 16 vCPUs (AMD EPYC).", "LDA levels on a fine mesh in VASP (16 atoms): 89 s on 16 vCPUs (Intel Xeon).", "HSE06 single point in VASP, 2 runs (8 to 16 atoms): 93 to 374 s each on 32 vCPUs (AMD EPYC, Intel Xeon).", "dielectric-dependent hybrid single point in VASP (16 atoms): 309 s on 32 vCPUs (Intel Xeon).", "PBEsol levels corrected by G₀W₀ in VASP (2 atoms): 150 s on 32 vCPUs (Intel Xeon)."]}